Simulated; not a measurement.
{"formula": "Sc4CoIr2Zn", "space_group": "R-3m", "property": "phonon-limited electrical resistivity", "method": {"name": "An attempt at harmonic phonons and their coupling to each spin's electrons by linear response in PBEsol, without spin–orbit coupling", "program": "dft", "known_error": "It leaves out magnons and disorder of the spins, and in our tests it gave 0.24 to 0.79 times the measured resistivities of seven magnets that are ordered at 300 K, and Fe's current a polarisation of 21%, against 77% measured in a film (arXiv:2412.20531)."}, "notes": ["It's in PBEsol since we don't run r²SCAN's linear response on magnets.", "The remaining notes are on the crystal's structure and ground state.", "r²SCAN puts the magnetic metals Cr, Fe and Co too low in energy beside many of their compounds, so one that has been made can seem unstable, most of all where that element is among its competing phases.", "r²SCAN can give a metal moments that are too large, or that the real one lacks, and can choose the wrong order."], "values": {"resistivity_300K_microohm_cm": null}, "structure": {"cell": {"a": 4.559, "c": 22.362}, "sites": [["Sc", "6c", 0, 0, 0.1221], ["Sc", "6c", 0, 0, 0.3726], ["Co", "3a", 0, 0, 0], ["Ir", "6c", 0, 0, 0.2493], ["Zn", "3b", 0, 0, 0.5]], "relaxed_in": "r²SCAN", "starting_structure": "a calculated one from the Alexandria database"}, "ground_state": {"method": "r²SCAN", "program": "dft", "energy_above_hull_meV_per_atom": 8, "magnetic_order": "antiferromagnetic"}, "notes_on_the_results": {"notes": ["No value is given. PBEsol loses its moments, so the response would be of another state than the ground state's. Either state may be the real one."]}, "run_times": {"this_property": ["PBEsol single point, 2 runs (16 atoms): 12 s (49 k-points, spin-polarised) and 25 s (432 k-points) on 4 vCPUs (Intel Xeon).", "PBEsol single point (16 atoms, 432 k-points, spin-polarised): 48 s on 16 vCPUs (Intel Xeon).", "PBEsol relaxation (16 atoms, 128 k-points, 5 steps): 12 s on 16 vCPUs (Intel Xeon).", "Together these used 18 vCPU-minutes."]}}